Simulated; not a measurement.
{"formula": "Sc6Sn2C", "space_group": "Fm-3m", "property": "electric field gradients and quadrupole couplings", "method": {"name": "r²SCAN", "program": "dft", "known_error": "In our tests on 74 crystals, none a known magnet or with a U, 83 quadrupole couplings lay typically 10% from the measured ones, but small ones can be far off, and in four salts with nearly degenerate d orbitals Fe's Mössbauer splittings were mostly 1.6 to 3 times too large."}, "notes": ["The gradients are for atoms at rest. Vzz is the tensor's principal value of largest size. A coupling is the size of eQVzz/h, for the isotope's tabulated quadrupole moment Q (Stone, IAEA, INDC(NDS)-0833, 2021).", "Spin–orbit coupling is left out, which can move the gradients at and beside Sn. In our tests it moved some heavy elements' by next to nothing, and Bi's in Bi₂Se₃ by over half.", "The gradients are those of the magnetic state, whose order, uneven filling of the orbitals or slight distortion can give a site a gradient or an asymmetry that the structure's symmetry forbids. Where it makes a site's atoms differ, the largest is given. An NQR line leaves out the hyperfine field of that order, which would split it."], "caution": "The crystal's structure or ground state is in some doubt; see the notes after the results.", "values": {"sites": {"Sc": {"Vzz_1e21_V_per_m2": -7.02, "asymmetry": 0.0, "Vzz_axis": "along ⟨100⟩ (towards a neighbouring C)", "isotope": "45Sc", "quadrupole_coupling_size_MHz": 37.4, "highest_NQR_line_MHz": 8.0}, "Sn": {"Vzz_1e21_V_per_m2": 0.0}, "C": {"Vzz_1e21_V_per_m2": 0.0}}}, "structure": {"cell": {"a": 9.057}, "sites": [["Sc", "24e", 0.2469, 0, 0], ["Sn", "8c", 0.25, 0.25, 0.25], ["C", "4a", 0, 0, 0]], "relaxed_in": "r²SCAN", "starting_structure": "a calculated one from the Alexandria database"}, "ground_state": {"method": "r²SCAN", "program": "dft", "energy_above_hull_meV_per_atom": 39, "magnetic_order": "ferromagnetic"}, "notes_on_the_results": {"notes": ["Among the atoms of Sc, Vzz lies along 3 different directions.", "The remaining notes are on the crystal's structure and ground state.", "DFT often gives a metal weak moments that the real one lacks, so this one's may not be real."]}, "run_times": {"this_property": ["r²SCAN single point with electric field gradients (9 atoms, 13×13×13 k-mesh, spin-polarised): 20 s on 16 vCPUs (AMD EPYC).", "r²SCAN single point with electric field gradients (9 atoms, 1,024 k-points, spin-polarised): 33 s on 4 vCPUs (AMD EPYC).", "Together these used 7.5 vCPU-minutes."]}}